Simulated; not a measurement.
{"formula": "Pd9PtAg2", "space_group": "P4/mmm", "property": "plasma frequency and Fermi velocity", "method": {"name": "r²SCAN", "program": "The DFT code and BoltzTraP2 26.3.1", "known_error": "In our tests on 28 metals, its plasma frequencies missed the measured ones by 13% in the median and were mostly too high, most of all in the magnets Fe and FeSn, at 1.7 and 2.6 times the measured."}, "notes": ["BoltzTraP2 interpolated the bands from 4800 irreducible k-points. The sums over the Fermi surface are at 300 K, without spin–orbit coupling. The plasma frequency is Drude's, unscreened. All electrons are taken to have one mean free path λ, which isn't calculated. Correlations that make electrons heavier are left out.", "These are the figures of the magnetic order that is given, and can change much with that order.", "The remaining notes are on the crystal's structure and ground state.", "The magnetic orders were compared without spin–orbit coupling, which is strong on Pt, and can change which is lowest."], "caution": "The crystal's structure or ground state is in some doubt; see the notes after the results.", "structure": {"cell": {"a": 3.937, "c": 11.85}, "sites": [["Pd", "1a", 0, 0, 0], ["Pd", "2e", 0, 0.5, 0.5], ["Pd", "2g", 0, 0, 0.3323], ["Pd", "4i", 0, 0.5, 0.1636], ["Pt", "1c", 0.5, 0.5, 0], ["Ag", "2h", 0.5, 0.5, 0.3323]], "relaxed_in": "r²SCAN", "starting_structure": "a calculated one from the Alexandria database"}, "values": {"plasma_frequency_eV": 5.22, "rms_fermi_velocity_1e5_m_per_s": 3.75, "resistivity_times_mean_free_path_1e-16_ohm_m2": 8.83, "lowest_plasma_frequency_eV": 5.13, "highest_plasma_frequency_eV": 5.27, "resistivity_times_mean_free_path_along_best_axis_1e-16_ohm_m2": 8.77, "resistivity_times_mean_free_path_along_worst_axis_1e-16_ohm_m2": 8.95, "spin_polarisation_of_current_percent": 22}, "ground_state": {"method": "r²SCAN", "program": "dft", "energy_above_hull_meV_per_atom": 17, "magnetic_order": "ferromagnetic"}, "notes_on_the_results": {"notes": ["The plasma frequency is 5.27 eV in the ab plane and 5.13 along c, with a root mean square of 5.22.", "The resistivity times λ is 8.77 × 10⁻¹⁶ Ω m² in the ab plane and 8.95 along c, with a harmonic mean of 8.83.", "The mean plasma frequency is 4.08 eV for the majority spin and 3.25 eV for the minority spin, which add in squares. In these sums the two spins have 0.34 and 0.80 states per eV and atom, with root-mean-square velocities of 5.39 and 2.79 × 10⁵ m/s. With one relaxation time, the current's spin polarisation is 22%, in favour of the majority spin.", "The remaining notes are on the crystal's structure and ground state.", "DFT often gives a metal weak moments that the real one lacks, so this one's may not be real."]}, "run_times": {"this_property": ["r²SCAN single point with band energies, 32 runs (12 atoms, 486 k-points, spin-polarised): from 15 s (bands at 56 k-points) to 78 s (bands at 320 k-points) on 16 vCPUs, summing to 22 min.", "BoltzTraP2, band interpolation and Boltzmann transport, 5 runs (12 atoms): from 34 s (27 bands, 56 irreducible k-points) to 68 s (28 bands, 1,800 irreducible k-points) on 4 vCPUs (AMD EPYC), summing to 3.9 min.", "BoltzTraP2, band interpolation and Boltzmann transport (12 atoms, 28 bands, 4,800 irreducible k-points): 2.8 min on 32 vCPUs (AMD EPYC).", "Together these used 7.8 vCPU-hours."]}}